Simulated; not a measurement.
{"formula": "Pd2ZrGa", "space_group": "Fm-3m", "property": "relaxed structure and ground state", "method": {"name": "r²SCAN", "program": "dft", "in_general": "The crystal is relaxed with density functional theory in a plane-wave PAW code, using r²SCAN, a meta-GGA functional, with spin. DFT starts from a learned potential's guess (PET-MAD or PET-OMat) where that lies near the starting structure, and from the starting structure too where the guess goes far. A few collinear magnetic orders are tried wherever a moment survives, and the relaxation keeps the starting symmetry unless such an order lowers it. All this is at 0 K, for perfectly ordered crystals, without zero-point energy, spin–orbit coupling, a Hubbard U or long-range dispersion forces."}, "values": {"volume_Å3_per_atom": 16.47, "density_g_per_cm3": 9.42, "formation_energy_eV_per_atom": -0.747, "cohesive_energy_eV_per_atom": 4.93, "band_gap_eV": 0.0, "magnetic_order": "none"}, "structure": {"cell": {"a": 6.411}, "sites": [["Pd", "8c", 0.25, 0.25, 0.25], ["Zr", "4a", 0, 0, 0], ["Ga", "4b", 0.5, 0.5, 0.5]], "relaxed_in": "r²SCAN", "starting_structure": "a calculated one from the Materials Cloud three-dimensional crystals database, as copied in the data set Massive Atomic Diversity", "before_relaxation": {"space_group": "Fm-3m", "cell": {"a": 6.366}, "sites": [["Pd", "8c", 0.25, 0.25, 0.25], ["Zr", "4a", 0, 0, 0], ["Ga", "4b", 0.5, 0.5, 0.5]]}}, "notes_on_the_results": {"notes": ["Relaxed Pd₂ZrGa: space group Fm-3m, 4 atoms in the primitive cell, 16.47 Å³ per atom, 9.42 g/cm³", "Neighbours: Pd has 4 Ga at 2.78 Å, 4 Zr at 2.78 Å and 6 Pd at 3.21 Å. Zr has 8 Pd at 2.78 Å and 6 Ga at 3.21 Å. Ga has 8 Pd at 2.78 Å and 6 Zr at 3.21 Å.", "Formation energy: −0.747 eV per atom, from fcc Pd (space group Fm-3m, ferromagnetic in r²SCAN, unlike the real metal; the moments lower it by about 10 meV per atom), ω-Zr (space group P6/mmm, lower in r²SCAN than its usual form) and α-Ga (space group Cmce).", "Magnetism: no moments. No lower state came from starting with parallel or opposed spins.", "Band gap (r²SCAN): none, so it is a metal. The density of states at the Fermi level, averaged over about 0.1 eV, is 0.65 per eV per atom."]}, "run_times": {"this_calculation": ["r²SCAN single point, 7 runs: from 5 s (4 atoms, 5×5×5 k-mesh, spin-polarised) to 14 s (8 atoms, 256 k-points, spin-polarised, light settings) on 4 vCPUs (AMD EPYC), summing to 55 s.", "r²SCAN relaxation, 2 runs (4 atoms): 7 s (8×8×8 k-mesh, 5 steps) and 13 s (15×15×15 k-mesh, 4 steps) on 4 vCPUs (AMD EPYC).", "r²SCAN single point with band energies (4 atoms, 9×9×9 k-mesh, bands at 132 k-points): 9 s on 4 vCPUs (AMD EPYC).", "Together these used 5.6 vCPU-minutes."]}}